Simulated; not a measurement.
{"material": "Al0.67Sc0.33N with Be on 18.8% of the cation sites and compensating vacancies on 6.25% of the N sites, stress-free", "series": ["Wurtzites with 9 Be on cation sites and 3 anion vacancies, in a cell of 48 formula units, stress-free: the host changes", "Al0.67Sc0.33N with 9 X on cation sites and 3 anion vacancies, in a cell of 48 formula units, stress-free: the element X changes", "Al0.67Sc0.33N with 3n Be on cation sites and n anion vacancies, in a cell of 48 formula units, stress-free: the number n changes"], "method": "Plane-wave PAW DFT in our DFT code, with static nuclei, in a neutral periodic cell of 48 formula units, Al23Sc16Be9N45. Structures were searched with the learned potential PET-MAD, which also proposed the steps, and relaxed on r²SCAN+rVV10's forces at the k-point (¼, ¼, ¼). Values in r²SCAN, PBEsol and LDA are each relaxed again in that functional, on its own lattice, and HSE06's are single points on the r²SCAN+rVV10 structures. Energies, gaps and charges are taken on four k-points that include Γ, after a search for lower electronic states, which also tries spin in the main method, and in the others if the gap is narrow. A gap is between the last filled and the first empty level there, a defect's included. The smooth cutoff is centred at 570 eV, or 510 eV in HSE06. The cell's size and c/a are free, and it keeps its hexagonal or cubic shape. The cations are in one fixed quasi-random arrangement. Coordinations are Hoppe's effective ones, with their weighted bond lengths. PET-MAD tried each compensating vacancy or guest anion on each site in turn, separately in each stress-free phase. The layered structure is the wurtzite's own cell, relaxed with each column's mean buckling held at zero, so it needn't be a minimum. Rock salt and zinc blende have a quasi-random arrangement of their own. Two cells' levels are lined up by the mean electrostatic potential at their N atoms. There is no vibrational, surface or interface energy.", "known_errors": ["The checks against measurements give mean differences, for r²SCAN+rVV10 unless another method is named. Our marks were set beforehand. A value's is in brackets, and changes between compositions or stresses have to be within 50% of their size, with 80% going the right way.", "The lattice constant a, against AlScN and GaScN films: 0.8% off on 13 values (mark 1%); the changes are 31% off; 9 of 9 go the right way. This met our marks.", "The ratio c/a, against AlScN, AlBN, GaScN and ZnMgO films: 0.9% off on 20 values (mark 1.5%); the changes are 33% off; 12 of 12 go the right way. This met our marks.", "The HSE06 gap, against AlScN, AlBN, AlYN and ZnMgO films: 12% off on 13 values (mark 10%); the changes are 39% off; 7 of 8 go the right way. This missed our marks.", "The dopant's share past which rock salt is lower than wurtzite, against where it first appears in films: 33% off on 4 values (mark 25%). This missed our marks. It's 49% against 35 to 40% in AlScN, 37% against 58% in ZnMgO, and 19% against 30% in AlCrN.", "Other dopants weren't checked, nor the effects of vacancies or strain.", "VASP's r²SCAN+rVV10 differs by 1% on 7 energies (of 339 meV per formula unit on average).", "In undoped crystals, on 33 energies (of 350 meV per formula unit on average), the differences from the RPA are 3% for r²SCAN+rVV10, 5% for r²SCAN, 9% for PBEsol, 6% for LDA and 4% for HSE06.", "A doped cell's stress-free phases are searched twice, the second time harder. So a lower form may remain.", "Another quasi-random arrangement of the dopants changed 36 energies between phases by 5% on average, and 27 meV per formula unit at most."], "energy_over_the_wurtzite_phase_meV_per_formula_unit": {"layered hexagonal (held flat)": {"r²SCAN+rVV10": 73.0, "r²SCAN": 82.2, "PBEsol": 47.7, "LDA": 42.5, "HSE06": 77.7, "methods_agree_on_the_sign": "yes"}, "rock salt": {"r²SCAN+rVV10": 75.1, "r²SCAN": 109.5, "PBEsol": 18.1, "LDA": 0.2, "HSE06": 86.1, "methods_agree_on_the_sign": "too close to tell"}, "zinc blende": {"r²SCAN+rVV10": 106.1, "r²SCAN": 105.4, "PBEsol": 103.0, "LDA": 108.7, "HSE06": 113.3, "methods_agree_on_the_sign": "yes"}}, "lowest_of_these": {"r²SCAN+rVV10": "wurtzite", "r²SCAN": "wurtzite", "PBEsol": "wurtzite", "LDA": "wurtzite or rock salt (within 2 meV)", "HSE06": "wurtzite"}, "changes": {"from": "AlN with Sc on 33.3% of the cation sites, stress-free", "the layered hexagonal (held flat) phase's energy over the wurtzite phase's, in meV per formula unit": {"r²SCAN+rVV10": -2.6, "r²SCAN": -4.1, "PBEsol": 7.0, "LDA": 11.5, "HSE06": 3.6, "methods_agree_on_the_sign": "no"}, "the rock salt phase's energy over the wurtzite phase's, in meV per formula unit": {"r²SCAN+rVV10": -26.8, "r²SCAN": -37.9, "PBEsol": -8.3, "LDA": -3.1, "HSE06": -22.9, "methods_agree_on_the_sign": "yes"}, "the zinc blende phase's energy over the wurtzite phase's, in meV per formula unit": {"r²SCAN+rVV10": 2.5, "r²SCAN": 3.3, "PBEsol": 4.1, "LDA": 5.5, "HSE06": 6.4, "methods_agree_on_the_sign": "yes"}, "the wurtzite phase's gap, in eV": {"r²SCAN+rVV10": -1.47, "r²SCAN": -1.41, "PBEsol": -1.31, "LDA": -1.31, "HSE06": -1.56, "methods_agree_on_the_sign": "yes"}, "the wurtzite phase's last filled and first empty levels, in eV": {"HSE06": [0.56, -1.0]}}, "phases": {"wurtzite": {"search": "PET-MAD relaxed 333 starts, of which 204 kept this phase, and r²SCAN+rVV10 refined 3.", "r²SCAN+rVV10": {"a_A": 3.3, "c_A": 4.757, "c_over_a": 1.441, "mean_u": 0.4214, "least_and_most_buckling_of_a_column_A": [-0.02, 0.62], "volume_per_cation_site_A3": 22.44, "by_element": {"Al": {"coordination": 3.9, "bond_A": 1.893, "bader_charge_e": 2.49}, "Sc": {"coordination": 4.2, "bond_A": 2.102, "bader_charge_e": 1.88}, "Be": {"coordination": 2.9, "bond_A": 1.693, "bader_charge_e": 1.72}, "N": {"coordination": 3.4, "bond_A": 1.882, "bader_charge_e": -2.29}}}, "r²SCAN": {"a_A": 3.303, "c_A": 4.777}, "PBEsol": {"a_A": 3.309, "c_A": 4.719}, "LDA": {"a_A": 3.286, "c_A": 4.66}, "gap_eV": {"r²SCAN+rVV10": 2.23, "r²SCAN": 2.34, "PBEsol": 1.88, "LDA": 1.83, "HSE06": 3.02}, "lowest_sites_found": [{"what": "anion vacancy", "bonded_sites": ["Al", "Al", "Be", "Be"], "nearest_dopant_A": 2.0, "nearest_vacancy_A": 3.3}, {"what": "anion vacancy", "bonded_sites": ["Al", "Al", "Be", "Be"], "nearest_dopant_A": 2.0, "nearest_vacancy_A": 5.6}, {"what": "anion vacancy", "bonded_sites": ["Al", "Be", "Be", "Sc"], "nearest_dopant_A": 2.0, "nearest_vacancy_A": 3.3}]}, "layered hexagonal (held flat)": {"r²SCAN+rVV10": {"a_A": 3.406, "c_A": 4.256, "c_over_a": 1.25, "mean_u": 0.5, "least_and_most_buckling_of_a_column_A": [0.0, 0.0], "volume_per_cation_site_A3": 21.38, "by_element": {"Al": {"coordination": 4.3, "bond_A": 1.945, "bader_charge_e": 2.5}, "Sc": {"coordination": 4.6, "bond_A": 2.102, "bader_charge_e": 1.87}, "Be": {"coordination": 2.8, "bond_A": 1.757, "bader_charge_e": 1.73}, "N": {"coordination": 4.1, "bond_A": 1.946, "bader_charge_e": -2.29}}}, "r²SCAN": {"a_A": 3.411, "c_A": 4.267}, "PBEsol": {"a_A": 3.409, "c_A": 4.232}, "LDA": {"a_A": 3.381, "c_A": 4.19}, "gap_eV": {"r²SCAN+rVV10": 1.87, "r²SCAN": 1.91, "PBEsol": 1.48, "LDA": 1.46, "HSE06": 2.63}, "last_filled_and_first_empty_levels'_shifts_from_the_wurtzite_phase_eV": {"HSE06": [0.65, 0.26]}}, "rock salt": {"search": "PET-MAD relaxed 211 starts, of which 211 kept this phase, and r²SCAN+rVV10 refined 7.", "r²SCAN+rVV10": {"a_A": 4.225, "volume_per_cation_site_A3": 18.85, "by_element": {"Al": {"coordination": 5.5, "bond_A": 2.042, "bader_charge_e": 2.52}, "Sc": {"coordination": 5.5, "bond_A": 2.161, "bader_charge_e": 1.88}, "Be": {"coordination": 3.0, "bond_A": 1.712, "bader_charge_e": 1.72}, "N": {"coordination": 4.5, "bond_A": 1.982, "bader_charge_e": -2.3}}}, "r²SCAN": {"a_A": 4.234}, "PBEsol": {"a_A": 4.217}, "LDA": {"a_A": 4.181}, "gap_eV": {"r²SCAN+rVV10": 1.71, "r²SCAN": 1.8, "PBEsol": 1.39, "LDA": 1.37, "HSE06": 2.41}, "last_filled_and_first_empty_levels'_shifts_from_the_wurtzite_phase_eV": {"HSE06": [0.41, -0.2]}, "lowest_sites_found": [{"what": "anion vacancy", "bonded_sites": ["Al", "Al", "Al", "Al", "Be", "Be"], "nearest_dopant_A": 2.1, "nearest_vacancy_A": 3.0}, {"what": "anion vacancy", "bonded_sites": ["Be", "Be", "Be", "Be", "Sc", "Sc"], "nearest_dopant_A": 2.1, "nearest_vacancy_A": 3.0}, {"what": "anion vacancy", "bonded_sites": ["Be", "Be", "Be", "Sc", "Sc", "Sc"], "nearest_dopant_A": 2.1, "nearest_vacancy_A": 3.0}]}, "zinc blende": {"search": "PET-MAD relaxed 304 starts, of which 213 kept this phase, and r²SCAN+rVV10 refined 3.", "r²SCAN+rVV10": {"a_A": 4.485, "volume_per_cation_site_A3": 22.55, "by_element": {"Al": {"coordination": 3.9, "bond_A": 1.902, "bader_charge_e": 2.48}, "Sc": {"coordination": 3.8, "bond_A": 2.074, "bader_charge_e": 1.86}, "Be": {"coordination": 2.9, "bond_A": 1.68, "bader_charge_e": 1.71}, "N": {"coordination": 3.4, "bond_A": 1.872, "bader_charge_e": -2.27}}}, "r²SCAN": {"a_A": 4.493}, "PBEsol": {"a_A": 4.484}, "LDA": {"a_A": 4.445}, "gap_eV": {"r²SCAN+rVV10": 2.12, "r²SCAN": 2.16, "PBEsol": 1.81, "LDA": 1.84, "HSE06": 2.82}, "last_filled_and_first_empty_levels'_shifts_from_the_wurtzite_phase_eV": {"HSE06": [-0.18, -0.37]}, "lowest_sites_found": [{"what": "anion vacancy", "bonded_sites": ["Be", "Be", "Sc", "Sc"], "nearest_dopant_A": 1.9, "nearest_vacancy_A": 5.5}, {"what": "anion vacancy", "bonded_sites": ["Be", "Be", "Sc", "Sc"], "nearest_dopant_A": 1.9, "nearest_vacancy_A": 3.2}, {"what": "anion vacancy", "bonded_sites": ["Al", "Be", "Be", "Be"], "nearest_dopant_A": 1.9, "nearest_vacancy_A": 3.2}]}}, "r²SCAN+rVV10_structure_of_the_wurtzite_phase": {"cell_A": [[9.901, 0.0, 0.0], [0.0, 11.433, 0.0], [0.0, 0.0, 9.514]], "fractional_positions": {"Al": "0.0106 0.0122 0.0001; 0.1747 0.2398 0.0043; 0.0063 0.1620 0.2642; 0.0334 0.0352 0.5200; 0.9968 0.1802 0.7569; 0.1584 0.9199 0.2557; 0.9789 0.5009 0.4393; 0.9902 0.6929 0.7214; 0.1656 0.9237 0.7537; 0.3415 0.1655 0.2745; 0.4986 0.3994 0.2586; 0.5226 0.2437 0.5152; 0.3436 0.4957 0.0088; 0.4988 0.7478 0.0046; 0.5207 0.9191 0.2663; 0.5214 0.7491 0.5145; 0.5023 0.9143 0.7452; 0.8421 0.2284 0.0139; 0.6730 0.1527 0.2643; 0.8273 0.2503 0.5105; 0.8432 0.9207 0.1805; 0.6682 0.4958 0.4349; 0.8320 0.9307 0.7529", "Sc": "0.1628 0.4038 0.2387; 0.0058 0.4932 0.9926; 0.1575 0.7497 0.9935; 0.1450 0.7478 0.4845; 0.3361 0.0016 0.0021; 0.5088 0.2560 0.9823; 0.3445 0.9903 0.4848; 0.3304 0.1730 0.7165; 0.5164 0.4271 0.7370; 0.3399 0.6688 0.2467; 0.3212 0.4862 0.4951; 0.3315 0.6663 0.7397; 0.6627 0.0033 0.9750; 0.8215 0.4061 0.2136; 0.8360 0.7420 0.9679; 0.6851 0.6796 0.2468", "Be": "0.1138 0.2857 0.5333; 0.2080 0.3895 0.7844; 0.9966 0.6796 0.2206; 0.6379 0.0225 0.5398; 0.6759 0.1696 0.7638; 0.8217 0.3489 0.8156; 0.6251 0.5222 0.0231; 0.8093 0.6933 0.5589; 0.6566 0.7137 0.7834", "N": "0.0034 0.0045 0.2015; 0.1740 0.2251 0.2029; 0.9992 0.1821 0.4616; 0.1348 0.4131 0.4512; 0.9978 0.0106 0.7047; 0.1455 0.2711 0.7039; 0.0081 0.1690 0.9525; 0.1871 0.4046 0.9674; 0.9897 0.5255 0.2184; 0.1483 0.7525 0.2265; 0.9671 0.6420 0.5345; 0.1443 0.9265 0.4514; 0.1569 0.7666 0.7094; 0.0026 0.6498 0.9076; 0.1572 0.9248 0.9517; 0.3412 0.9951 0.2342; 0.5082 0.2400 0.2126; 0.3578 0.1694 0.4747; 0.5164 0.4067 0.4685; 0.3334 0.9874 0.7060; 0.5252 0.2521 0.7174; 0.3302 0.1703 0.9399; 0.5100 0.4363 0.9560; 0.3442 0.4857 0.2204; 0.5097 0.7652 0.2035; 0.3439 0.6733 0.4750; 0.5376 0.9126 0.4664; 0.3215 0.4828 0.7139; 0.5155 0.7505 0.7102; 0.3375 0.6598 0.9782; 0.4960 0.9010 0.9428; 0.6762 0.9957 0.2008; 0.8385 0.2254 0.2072; 0.6753 0.1551 0.4620; 0.8235 0.4085 0.4430; 0.6669 0.0079 0.7151; 0.8283 0.2487 0.7077; 0.6844 0.1727 0.9431; 0.8366 0.3931 0.9685; 0.6449 0.5003 0.2163; 0.8617 0.7602 0.1882; 0.6743 0.6550 0.4695; 0.8125 0.7647 0.7214; 0.6524 0.6577 0.9535; 0.8520 0.9280 0.9591"}}, "run_times": ["one phase's search with PET-MAD, and its r²SCAN+rVV10 relaxations in our DFT code, 6 runs (93 atoms): 595 to 6,068 s each on 8 vCPUs (AMD EPYC, Intel Xeon).", "one route's r²SCAN+rVV10 relaxations and elastic bands in our DFT code, with starts and steps from PET-MAD (93 atoms): 568 s on 8 vCPUs (Intel Xeon).", "r²SCAN+rVV10 single points in our DFT code, with a search for lower electronic states and Bader charges (93 atoms): 435 s on 8 vCPUs (AMD EPYC).", "the phases, bands and saddle relaxed again in r²SCAN, in our DFT code, with steps from PET-MAD (93 atoms): 124 s on 8 vCPUs (AMD EPYC).", "r²SCAN single points in our DFT code, with a search for lower electronic states (93 atoms): 196 s on 8 vCPUs (AMD EPYC).", "the phases, bands and saddle relaxed again in PBEsol, in our DFT code, with steps from PET-MAD (93 atoms): 109 s on 8 vCPUs (AMD EPYC).", "PBEsol single points in our DFT code, with a search for lower electronic states (93 atoms): 47 s on 8 vCPUs (AMD EPYC).", "the phases, bands and saddle relaxed again in LDA, in our DFT code, with steps from PET-MAD (93 atoms): 130 s on 8 vCPUs (AMD EPYC).", "LDA single points in our DFT code, with a search for lower electronic states (93 atoms): 63 s on 8 vCPUs (Intel Xeon).", "HSE06 single points in our DFT code, with a search for lower electronic states (93 atoms): 426 s on 16 vCPUs (AMD EPYC)."]}